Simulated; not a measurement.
{"formula": "W(PO4)F", "space_group": "C2/c", "property": "phonon spectrum", "method": {"name": "harmonic phonons by finite displacements in r²SCAN+U", "program": "The DFT code for the forces and phonopy 4.13 for the interpolation, with our own scripts for the force constants and sums", "known_error": "In our tests of r²SCAN on magnetic insulators, mostly with a U, the highest optical frequency at Γ, without any longitudinal shift, was typically 1% from the measured one and at worst 35% (17 crystals), and the entropy, which lacks the spins' part, up to 22% too low (4)."}, "notes": ["The force constants are from frozen waves at 8 distinct wavevectors, on a superlattice that is at least 10 Å across. One further wave was calculated apart, and the interpolation doesn't use it.", "Its magnetic state has less symmetry than its space group, as has any distortion that comes with it, which can split modes, and where it makes two kinds of one named point, the softer is listed.", "The LO–TO splitting is from Born charges and ε∞ found by perturbation theory with PBEsol+U, on the crystal as relaxed in PBEsol+U, with a U of 6.2 eV on W, so the longitudinal modes and the highest frequency are less sure than the rest.", "The optical frequencies at Γ are without the shift of the longitudinal modes.", "The sums over the modes are given whether or not the crystal survives to each temperature, and leave out anharmonicity, thermal expansion and the spins' part.", "An instability between the calculated wavevectors could be missed, as could a weak one to a uniform strain.", "The Debye temperature is that of a Debye spectrum with the same mean frequency, and can lie far from the usual one, which rests on the sound waves.", "A negative frequency is an imaginary one.", "Wavevectors q are in the reciprocal axes of the conventional cell. After ≡ comes the shortest equivalent one.", "The values leave out spin–orbit coupling.", "The remaining notes are on the crystal's structure and ground state.", "The gap in r²SCAN+U may be too narrow, but a U on Mo or W can also open a gap in a crystal that is really a metal.", "The magnetic orders were compared without spin–orbit coupling, which is strong on W, and can change which is lowest.", "r²SCAN+U can choose the wrong magnetic order, or give one to a crystal that really has none."], "caution": "Some of these results are doubtful; see the notes after them.", "structure": {"cell": {"a": 7.1, "b": 7.883, "c": 7.542, "beta": 116.7}, "sites": [["W", "4c", 0.25, 0.25, 0], ["P", "4e", 0, 0.0899, 0.25], ["O", "8f", 0.048, 0.203, 0.1107], ["O", "8f", 0.193, 0.0203, 0.875], ["F", "4e", 0, 0.6566, 0.25]], "relaxed_in": "r²SCAN+U (U = 3 eV on W)", "starting_structure": "a calculated one from the Alexandria database"}, "values": {"has_imaginary_modes": false, "highest_frequency_cm-1": 1213, "optical_frequencies_at_gamma_cm-1": [40, 100, 105, 115, 138, 163, 182, 194, 210, 230, 232, 258, 259, 276, 293, 313, 343, 351, 373, 392, 399, 476, 487, 498, 562, 567, 592, 594, 604, 642, 644, 988, 991, 997, 997, 1021, 1053, 1083, 1167], "highest_longitudinal_frequency_at_gamma_cm-1": 1197, "frequencies_at_zone_boundary_cm-1": {"q = (1/2, 1/2, 1/2)": [45, 63, 80, 96, 100, 104, 142, 145, 161, 183, 198, 212, 244, 245, 252, 260, 286, 296, 327, 347, 356, 357, 393, 394, 476, 498, 500, 566, 576, 582, 605, 609, 636, 655, 988, 997, 1004, 1021, 1047, 1062, 1119, 1213], "q = (1/2, 1/2, 0)": [46, 59, 75, 94, 105, 115, 124, 160, 169, 189, 195, 209, 220, 250, 254, 281, 289, 312, 317, 320, 355, 369, 379, 395, 487, 497, 542, 543, 564, 588, 601, 604, 650, 656, 987, 998, 1004, 1018, 1052, 1055, 1126, 1194], "q = (1, 0, 0) ≡ (0, 1, 0)": [56, 85, 100, 100, 114, 143, 149, 159, 170, 175, 223, 227, 229, 233, 261, 262, 291, 295, 332, 347, 353, 362, 372, 396, 476, 496, 508, 558, 578, 596, 602, 605, 638, 644, 989, 1005, 1012, 1028, 1049, 1057, 1155, 1188], "q = (0, 0, 1/2)": [60, 60, 69, 69, 87, 88, 115, 117, 169, 169, 193, 193, 225, 225, 295, 295, 308, 308, 311, 312, 361, 361, 397, 398, 493, 493, 546, 546, 581, 582, 601, 601, 643, 643, 993, 993, 997, 997, 1066, 1066, 1160, 1160], "q = (1, 0, 1/2)": [77, 77, 117, 118, 125, 125, 151, 151, 183, 184, 195, 195, 254, 254, 263, 264, 298, 298, 313, 313, 361, 362, 386, 388, 495, 495, 544, 544, 575, 576, 605, 605, 644, 644, 998, 999, 1019, 1019, 1050, 1050, 1171, 1171]}, "dispersion_cm-1": {"(ζ, 0, 0)": {"ζ = 0": [0, 0, 0, 40, 100, 105, 115, 138, 163, 182, 195, 221, 232, 234, 258, 259, 276, 293, 313, 343, 370, 373, 392, 399, 487, 498, 516, 567, 574, 592, 594, 604, 644, 648, 991, 997, 997, 1015, 1053, 1083, 1116, 1167], "ζ = 1/2*": [61, 74, 95, 95, 111, 127, 128, 154, 162, 187, 195, 196, 231, 235, 257, 278, 294, 309, 314, 319, 364, 372, 382, 393, 487, 494, 539, 548, 568, 583, 600, 609, 634, 654, 996, 1001, 1016, 1029, 1048, 1049, 1137, 1162], "ζ = 1": [56, 85, 100, 100, 114, 143, 149, 159, 170, 175, 223, 227, 229, 233, 261, 262, 291, 295, 332, 347, 353, 362, 372, 396, 476, 496, 508, 558, 578, 596, 602, 605, 638, 644, 989, 1005, 1012, 1028, 1049, 1057, 1155, 1188]}, "(0, ζ, 0)": {"ζ = 0": [0, 0, 0, 40, 100, 105, 116, 138, 163, 183, 194, 209, 230, 256, 258, 259, 276, 293, 324, 351, 361, 373, 392, 399, 476, 487, 530, 562, 567, 592, 594, 604, 642, 644, 988, 997, 997, 1021, 1049, 1083, 1159, 1167], "ζ = 1/2*": [-48, 60, 63, 102, 113, 124, 144, 156, 167, 179, 184, 226, 233, 240, 253, 262, 291, 306, 317, 352, 353, 371, 382, 394, 477, 491, 518, 554, 569, 597, 597, 608, 630, 658, 986, 997, 1004, 1028, 1043, 1078, 1159, 1177], "ζ = 1": [56, 85, 100, 100, 114, 143, 149, 159, 170, 175, 223, 227, 229, 233, 261, 262, 291, 295, 332, 347, 353, 362, 372, 396, 476, 496, 508, 558, 578, 596, 602, 605, 638, 644, 989, 1005, 1012, 1028, 1049, 1057, 1155, 1188]}, "(0, 0, ζ)": {"ζ = 0": [0, 0, 0, 40, 100, 105, 115, 138, 163, 182, 199, 210, 230, 232, 258, 276, 293, 303, 313, 343, 361, 373, 392, 399, 487, 498, 520, 567, 576, 592, 594, 604, 642, 644, 991, 994, 997, 997, 1053, 1083, 1145, 1167], "ζ = 1/4*": [25, 39, 54, 61, 92, 94, 123, 129, 163, 179, 188, 208, 225, 229, 276, 282, 296, 306, 313, 334, 360, 368, 394, 399, 489, 497, 528, 561, 578, 588, 596, 604, 642, 644, 991, 994, 997, 997, 1058, 1075, 1151, 1165], "ζ = 1/2": [60, 60, 69, 69, 87, 88, 115, 117, 169, 169, 193, 193, 225, 225, 295, 295, 308, 308, 311, 312, 361, 361, 397, 398, 493, 493, 546, 546, 581, 582, 601, 601, 643, 643, 993, 993, 997, 997, 1066, 1066, 1160, 1160]}}, "density_of_states": {"bin_width_cm-1": 100, "percent_of_modes": [9, 17, 15, 16, 5, 10, 9, 0, 0, 5, 10, 4, 0]}, "mean_frequency_cm-1": 463, "mean_frequency_by_element_cm-1": {"W": 176, "P": 653, "O": 523, "F": 325}, "debye_temperature_of_the_mean_frequency_K": 889, "widest_gap_cm-1": 327, "branch_groups": [{"branches": 24, "range_cm-1": [0, 414], "kinetic_energy_percent": {"O": 52, "W": 24, "F": 17}}, {"branches": 8, "range_cm-1": [476, 615], "kinetic_energy_percent": {"O": 56, "F": 23, "P": 18}}, {"branches": 2, "range_cm-1": [630, 658], "kinetic_energy_percent": {"O": 67, "P": 29}}, {"branches": 4, "range_cm-1": [985, 1033], "kinetic_energy_percent": {"O": 63, "P": 37}}, {"branches": 2, "range_cm-1": [1042, 1083], "kinetic_energy_percent": {"O": 93}}, {"branches": 2, "range_cm-1": [1094, 1213], "kinetic_energy_percent": {"O": 69, "P": 31}}], "zero_point_energy_meV_per_atom": 86.2, "vibrational_free_energy_meV_per_atom": {"50 K": 86, "100 K": 84, "200 K": 75, "298 K": 60, "600 K": -20, "1000 K": -177}, "vibrational_entropy_J_per_K_mol_atoms": {"50 K": 1.7, "100 K": 5.1, "200 K": 12.1, "298 K": 18.1, "600 K": 31.7, "1000 K": 43.4}, "isochoric_heat_capacity_J_per_K_mol_atoms": {"50 K": 3.0, "100 K": 7.2, "200 K": 13.2, "298 K": 16.8, "600 K": 21.8, "1000 K": 23.7}, "isochoric_specific_heat_at_298_K_J_per_g_K": 0.395, "mean_on_site_force_constant_N_per_m": {"W": 535, "P": 1002, "O": 366, "F": 148}, "rms_displacement_along_one_axis_at_298_K_Å": null, "rms_displacement_along_one_axis_at_0_K_Å": null, "rms_displacement_by_axis_at_298_K_Å": null}, "ground_state": {"method": "r²SCAN+U", "program": "dft", "energy_above_hull_meV_per_atom": 0, "magnetic_order": "antiferromagnetic"}, "notes_on_the_results": {"notes": ["No mode is imaginary at the wavevectors that were calculated. Between them the interpolation dips to 54i cm⁻¹ in a few modes, which is probably its own error. Calculated directly at q = (0, 2/5, 0), where it gave 54i, the lowest mode is 32 cm⁻¹. At its other dips, calculated directly, the lowest mode is 35 cm⁻¹ at q = (1/3, 0, −1/3). The interpolation dips at q = (1/8, 1/8, 1/8) too, where there is no direct result.", "The zone's boundary is listed only where a wave doubles the cell. The softest mode there has 70% of its kinetic energy on W and 19% on O.", "The displacements are unsettled and may be far off, and the sums at 50 to 200 K are less sure than the rest, since they rest on the longest waves, which the interpolation makes too soft.", "The forces are those of its calculated antiferromagnetic order at 0 K.", "The dispersion's lines are in the reciprocal axes of the conventional cell, and run from Γ up to the wave that doubles the primitive cell. A point with * is interpolated, which is least sure for the lowest branches, and can make a real mode imaginary. At ζ = 0 the longitudinal modes have their shift for that direction. The moments make some equivalent directions unlike. Each line is only one of those, and its indices don't say which. Here the interpolation may well make the lowest modes too soft.", "The remaining notes are on the crystal's structure and ground state.", "The crystal's relaxation began in space group P-1 with 14 atoms in the primitive cell, and ended within 0.03 Å of the higher symmetry of space group C2/c.", "In rougher runs, whose k-points may differ, another magnetic order lies only 2.8 meV per W above the one that is given, and has a gap in r²SCAN+U that is about 0.3 eV narrower."]}, "run_times": {"this_property": ["r²SCAN+U single point, 253 runs (spin-polarised): from 19 s (28 atoms, 72 k-points) to 9.3 min (140 atoms, 20 k-points) on 16 vCPUs, summing to 5.0 h.", "PBEsol+U single point, 2 runs (28 atoms, 24 k-points, spin-polarised): 8 to 9 s each on 16 vCPUs (AMD EPYC).", "PBEsol+U search for the lowest filling of the orbitals (28 atoms, 8 k-points, spin-polarised, light settings): 74 s on 4 vCPUs (AMD EPYC).", "PBEsol+U relaxation, 2 runs (28 atoms, spin-polarised): 20 s (24 k-points, 8 steps) and 27 s (120 k-points, 2 steps) on 16 vCPUs (AMD EPYC).", "PBEsol+U single point with band energies, 2 runs (28 atoms, 120 k-points, spin-polarised): 22 s (bands at 15 k-points) and 55 s (bands at 140 k-points) on 16 vCPUs (AMD EPYC).", "PBEsol+U DFPT permittivity and Born charges with their ground state (28 atoms, 24 k-points, further k-points of its own for the field's response, spin-polarised): 61 s on 16 vCPUs (AMD EPYC).", "phonopy, phonon spectrum and thermal properties from given force constants (14 atoms): 9 s on 4 vCPUs (AMD EPYC).", "phonopy, phonon density of states from given force constants (14 atoms): 3 s on 4 vCPUs (AMD EPYC).", "phonopy, phonon dispersion from given force constants (14 atoms): 2 s on 4 vCPUs (AMD EPYC).", "Together these used 81 vCPU-hours."]}}